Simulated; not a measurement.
{"formula": "Zr3Cu4Si4", "space_group": "Immm", "property": "plasma frequency and Fermi velocity", "method": {"name": "r²SCAN", "program": "The DFT code and BoltzTraP2 26.3.1", "known_error": "In our tests on 28 metals, its plasma frequencies missed the measured ones by 13% in the median and were mostly too high, most of all in the magnets Fe and FeSn, at 1.7 and 2.6 times the measured."}, "notes": ["BoltzTraP2 interpolated the bands from 560 irreducible k-points. The sums over the Fermi surface are at 300 K, without spin–orbit coupling. The plasma frequency is Drude's, unscreened. All electrons are taken to have one mean free path λ, which isn't calculated. Correlations that make electrons heavier are left out."], "structure": {"cell": {"a": 3.926, "b": 6.375, "c": 13.059}, "sites": [["Zr", "2a", 0, 0, 0], ["Zr", "4j", 0.5, 0, 0.3749], ["Cu", "8l", 0, 0.3083, 0.3304], ["Si", "4h", 0, 0.1906, 0.5], ["Si", "4i", 0, 0, 0.2156]], "relaxed_in": "r²SCAN", "starting_structure": "a calculated one from the Materials Project"}, "values": {"plasma_frequency_eV": 3.45, "rms_fermi_velocity_1e5_m_per_s": 3.92, "resistivity_times_mean_free_path_1e-16_ohm_m2": 18.3, "lowest_plasma_frequency_eV": 3.16, "highest_plasma_frequency_eV": 3.87, "resistivity_times_mean_free_path_along_best_axis_1e-16_ohm_m2": 14.1, "resistivity_times_mean_free_path_along_worst_axis_1e-16_ohm_m2": 23.2}, "ground_state": {"method": "r²SCAN", "program": "dft", "energy_above_hull_meV_per_atom": 0, "magnetic_order": "none"}, "notes_on_the_results": {"notes": ["The plasma frequency is 3.87 eV along b, 3.25 along a and 3.16 along c, with a root mean square of 3.45.", "The resistivity times λ is 14.1 × 10⁻¹⁶ Ω m² along b, 20.0 along c and 23.2 along a, with a harmonic mean of 18.3."]}, "run_times": {"this_property": ["r²SCAN single point with band energies, 5 runs (11 atoms, 288 k-points): from 5 s (bands at 93 k-points) to 28 s (bands at 320 k-points) on 16 vCPUs, summing to 81 s.", "BoltzTraP2, band interpolation and Boltzmann transport, 3 runs (11 atoms, 6 bands): from 3 s (93 irreducible k-points) to 4 s (560 irreducible k-points) on 4 vCPUs (AMD EPYC), summing to 10 s.", "Together these used 22 vCPU-minutes."]}}